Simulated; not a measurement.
{"formula": "PdSe2", "space_group": "Pbca", "property": "relaxed structure and ground state", "method": {"name": "r²SCAN", "program": "dft", "in_general": "The crystal is relaxed with density functional theory in a plane-wave PAW code, using r²SCAN, a meta-GGA functional, with spin. DFT starts from a learned potential's guess (PET-MAD or PET-OMat) where that lies near the starting structure, and from the starting structure too where the guess goes far. A few collinear magnetic orders are tried wherever a moment survives, and the relaxation keeps the starting symmetry unless such an order lowers it. All this is at 0 K, for perfectly ordered crystals, without zero-point energy, spin–orbit coupling, a Hubbard U or long-range dispersion forces."}, "structure": {"cell": {"a": 5.763, "b": 5.905, "c": 8.142}, "sites": [["Pd", "4a", 0, 0, 0], ["Se", "8c", 0.1113, 0.119, 0.4111]], "relaxed_in": "r²SCAN", "starting_structure": "a measured one from the Crystallography Open Database", "before_relaxation": {"space_group": "Pbca", "cell": {"a": 5.72, "b": 5.8, "c": 7.67}, "sites": [["Pd", "4a", 0, 0, 0], ["Se", "8c", 0.11, 0.12, 0.41]]}}, "values": {"volume_Å3_per_atom": 23.09, "density_g_per_cm3": 6.34, "formation_energy_eV_per_atom": -0.325, "cohesive_energy_eV_per_atom": 3.38, "band_gap_eV": 0.36, "least_direct_gap_eV": 0.92, "magnetic_order": "none"}, "measured": ["Measured at an unlisted temperature: a = 5.720 Å, b = 5.800 Å and c = 7.670 Å (Naturwissenschaften 44, 229, 1957; COD 1539273). The relaxed volume is 8.9% larger. In the measured cell, the relaxed fractional coordinates put every atom within 0.02 Å of its measured place."], "notes_on_the_results": {"notes": ["Relaxed PdSe₂: space group Pbca, 12 atoms in the primitive cell, 23.09 Å³ per atom, 6.34 g/cm³", "Neighbours: Pd has 6 Se (2 at 2.45, 2 at 2.46 and 2 at 3.48 Å) [PdSe₄ square, angles 86 to 94°; 2 more Se at 3.66 Å]. Se has 1 Se at 2.39 Å and 3 Pd (1 at 2.45, 1 at 2.46 and 1 at 3.48 Å).", "The strongest bonds, judged by their lengths, form layers, and the shortest contact between those is Pd–Se at 3.48 Å.", "Formation energy: −0.325 eV per atom, from fcc Pd (space group Fm-3m, ferromagnetic in r²SCAN, unlike the real metal; the moments lower it by about 10 meV per atom) and trigonal Se (space group P3_121).", "Magnetism: no moments survive from a start with parallel spins.", "Band gap (r²SCAN): 0.36 eV, indirect, from Γ to a point near k = (0.35, 0.44, 0.03). The least direct gap is 0.92 eV, at a point near k = (0.29, 0, 0). Here k is in the reciprocal axes of the conventional cell."]}, "run_times": {"this_calculation": ["r²SCAN single point, 2 runs (12 atoms): 25 s (36 k-points, spin-polarised) and 42 s (192 k-points) on 4 vCPUs.", "r²SCAN relaxation, 2 runs (12 atoms): 23 s (150 k-points, 2 steps) and 50 s (72 k-points, 9 steps) on 16 vCPUs (Intel Xeon).", "r²SCAN single point with band energies (12 atoms, 90 k-points, bands at 115 k-points): 16 s on 16 vCPUs (AMD EPYC).", "r²SCAN single point with band energies, 2 runs (12 atoms, 90 k-points): 14 s (bands at 15 k-points) and 19 s (bands at 36 k-points) on 4 vCPUs (AMD EPYC).", "Together these used 30 vCPU-minutes."]}}